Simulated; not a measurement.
{"formula": "Cs2Co(SO4)2·6H2O", "space_group": "P2_1/c", "property": "magnetic ordering temperature, exchange couplings and magnons", "method": {"name": "r²SCAN+U (U = 2.3 eV on Co) fit to collinear orders' energies, with a classical Monte Carlo", "program": "The DFT code and UppASD 6.0.2", "known_error": "On oxides and fluorides with a U it was mostly too low, and came within a quarter of the measured ordering temperature for 7 of 9 in our first test but only 1 of 11 in a second, where it gave 0.1 to 2 times the measured one, and it was far too high for a ferromagnetic iodide."}, "notes": ["These values belong to the calculated collinear order, which may well not be the real one, and another order would have others.", "The couplings are from the energies of collinear orders, with the relaxed crystal held. 13 runs were made, in cells of up to 124 atoms. The k-meshes have 6 to 12 points.", "The remaining notes are on the crystal's structure and ground state.", "In our tests on oxides, the gap in r²SCAN with a U missed measured ones by 0.5 eV on average, and was about as often too wide as too narrow.", "r²SCAN+U can choose the wrong magnetic order, or give one to a crystal that really has none."], "caution": "The crystal's structure or ground state is in some doubt; see the notes after the results.", "structure": {"cell": {"a": 6.368, "b": 12.837, "c": 9.273, "beta": 107.55}, "sites": [["Cs", "4e", 0.3587, 0.1439, 0.6326], ["Co", "2a", 0, 0, 0], ["H", "4e", 0.0168, 0.6822, 0.6513], ["H", "4e", 0.0705, 0.5961, 0.7769], ["H", "4e", 0.0865, 0.13, 0.2363], ["H", "4e", 0.317, 0.1015, 0.21], ["H", "4e", 0.3079, 0.6411, 0.519], ["H", "4e", 0.3377, 0.5597, 0.4036], ["S", "4e", 0.2577, 0.6451, 0.1027], ["O", "4e", 0.0107, 0.1089, 0.8299], ["O", "4e", 0.0585, 0.6823, 0.1397], ["O", "4e", 0.1592, 0.1138, 0.1599], ["O", "4e", 0.1944, 0.5775, 0.9675], ["O", "4e", 0.2964, 0.566, 0.4968], ["O", "4e", 0.3855, 0.7357, 0.0767], ["O", "4e", 0.3992, 0.584, 0.2325]], "relaxed_in": "r²SCAN+U (U = 2.3 eV on Co)", "starting_structure": "a measured one from the Crystallography Open Database"}, "values": {"curie_temperature_K": null}, "ground_state": {"method": "r²SCAN+U", "program": "dft", "energy_above_hull_meV_per_atom": 0, "magnetic_order": "ferromagnetic", "kind_of_order_is_decided_in_this_method": false}, "notes_on_the_results": {"notes": ["They are fitted to E = −Σ J e·e over pairs of unit vectors, so a positive J favours parallel spins. There are 4 couplings, out to 9.3 Å, which take in those of longer bonds. The fit misses the energies by 0.00 meV per spin, where those energies span 0.01 meV per spin. The spins are Co 3.0 μB, by the orders' net moments.", "No coupling reaches 0.01 meV, so its spins are as good as free, and there are no values.", "The remaining notes are on the crystal's structure and ground state.", "The magnetic order is undecided, since the lowest states are too close to rank with confidence."]}, "run_times": {"this_property": ["r²SCAN+U single point, 13 runs (spin-polarised): from 20 s (62 atoms, 12 k-points) to 56 s (124 atoms, 10 k-points) on 16 vCPUs (AMD EPYC), summing to 8.0 min."]}}